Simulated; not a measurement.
{"defect": "a dangling bond on Si, backed by three C", "passivant": "OH", "place": "0.8 Å into the 4H-SiC from interface 1, the Si face, (0001), of 4H-SiC under SiO₂", "stack": "SiO₂ on the polar faces of 4H-SiC", "series": ["one dangling bond's passivants (at H183, a dangling bond on Si, backed by three C) in a stack of SiO₂ on the polar faces of 4H-SiC, by the passivant", "OH on the dangling bonds in a stack of SiO₂ on the polar faces of 4H-SiC"], "model": "The clean cell has 282 atoms and is 11.1 × 11.1 Å in the plane. It repeats 15 Å of 4H-SiC and 11 Å of amorphous SiO₂, with no vacuum. In the plane the 4H-SiC has r²SCAN's lattice constant (a = 3.078 Å). The film is one small, fully bonded network of about 2.2 g/cm³, which stands in for the glass. Interface 1 has 11 Si–O bonds to the film, with one C adatom on three Si. Interface 2 has eight C–Si and three C–O bonds to the film. The cell is one of 48 networks that were annealed by switching bonds under a model of springs, with eight H atoms on chosen sorts of site. The learned potential PET-MAD relaxed the lowest, and r²SCAN chose among eight for a low energy, a clean gap, a small field in the channel and a usual density. The cell was aged until 47 anneals and pushes with PET-MAD proposed nothing that r²SCAN put 0.01 eV lower. r²SCAN then relaxed its atoms and its period. A real interface has many local structures, and this is only one.", "method": "Plane-wave PAW DFT in our DFT code, with waves that fade out about a cutoff of 510 eV and end at 561, the one k-point (¼, ¼, ¼) and 0.01 eV of Gaussian smearing. The meta-GGA r²SCAN and the screened hybrid HSE06 each relaxed all the atoms, at a fixed lattice. The learned potential PET-MAD, which knows no charge, relaxed 12 starts of the bare defect and 48 with the passivant, and proposed their forms. Rough neutral single points, and then the relaxed states' orbitals, suggested which charges could be stable with the Fermi level between about -1.6 and 4.7 eV on HSE06's scale below. No charge past ±4 was tried, nor past ±2 in a cell that differs from the clean one only by an O atom or an added H. r²SCAN relaxed the likeliest forms, and any that were built by rule, with the charge +1, 0 or −1 when bare and 0 with the passivant. In each charge that the passivated one held, it also relaxed any new form among the lowest two that another learned potential found from those forms and 32 or more distortions. For the passivated defect that search had two rounds, whose starts and forms are counted together, repeats included. The second had more and other distortions, and handed up to twice as many forms to r²SCAN. HSE06 relaxed the lowest of them, and further starts. Each charge's lowest state was then solved again with a free spin and a search for lower electronic states. A charge counts only if it stays at the defect, and its periodic images are removed by this study's own solution of Komsa and Pasquarello's model for layered dielectrics. The single points are only of the charges that HSE06 holds. So small a cell can't show a shallow level. A layer's band edges are calculated apart, in the same functional on a k-mesh, and lined up by the potential at its inner atoms. They are the bulk material's, and lack a thin layer's confinement, though a monolayer's are those of the lone sheet. A crystal's have r²SCAN's shift from spin–orbit coupling, which nothing else has, and a glass's lie in the tails of its bands. No energy has vibrations or temperature.", "known_errors": "Against 10 measured activation energies of H₂'s reaction with dangling bonds and of the H's loss, with zero-point terms, HSE06 was 0.35 eV off on average (16% of their size). That missed our marks, but beat predicting no change between like cases. The others' mean misses were: HISS 0.36 eV (17%), r²SCAN 0.39 eV (18%). At the Si and Ge of a channel, its barriers counted from H₂ in the gas were on average 0.33 eV too low (21%), and its energies to free an H atom 0.48 eV too high (18%). Some of the measured barriers count from H₂ dissolved in the oxide, which could move that first error by 0.1 eV (6%) either way. Those are all in Si, SiGe, SiC or SiO₂, and no other material's, passivant's or step's energy was checked. r²SCAN's anharmonic X–H stretches were on average 2.6% from 12 measured ones, some of them on free surfaces. That failed our check, as it did no better between like cases than predicting no change. Against 10 measured levels of dangling bonds at Si and SiC under SiO₂, HSE06 was 0.58 eV off on average (28% of the gap). That failed our check, as it did no better between like cases than predicting no change. On Si its +1/0 levels were on average 0.31 eV too low (28%), and its 0/−1 levels 0.13 eV too high (12%). On SiC those of a C adatom over a second-layer C, which may not be the measured centre, were 2.01 eV too high (62%). On the hollow site, which was tried afterwards, its +1/0 level was 0.43 eV too low (13%), and its 0/−1 level 0.92 eV too high (28%). Against 46 measured levels of main-group defects in bulk crystals, placed in the middle of such stacks' channels, HSE06 gave a value for 43, and was 0.13 eV off on average (7% of the gap). That missed our marks, but beat predicting no change between like cases. Against 24 measured levels of transition metals placed likewise, HSE06 was 0.18 eV off on average (13% of the gap). That passed our check. Against 9 measured levels in insulators, which are less surely assigned, HSE06 gave a value for 7, and was 0.54 eV off on average (8% of the insulator's calculated gap), mostly too low. That missed our marks, but beat predicting no change between like cases. Against 36 measured valence offsets at insulators, HSE06 was 0.73 eV off on average (36% of their size), mostly too low. That missed our marks, but beat predicting no change between like cases. HSE06's isotropic hyperfine couplings were a median of 22% from 9 measured ones. That missed our marks, but beat predicting no change between like cases. This stack's HSE06 barrier for holes from 4H-SiC into amorphous SiO₂, at its (0001) face, is 0.64 eV (23%) under the median of 4 laboratories' measurements, which span 1.1 eV. This stack's HSE06 barrier for electrons from the valence edge of 4H-SiC into amorphous SiO₂, at its (0001) face, is 0.72 eV (12%) under one laboratory's measurement. A 4×4 k-mesh moved r²SCAN's formation energies of seven defects by up to 0.03 eV (about 1%) in a stack on Si that is 12 Å wide, and a Si vacancy's by 0.18 eV (about 5%) in one of 11 Å. The search for forms had one round unless the method says two, and it can miss a lower one, above all in a glass. After one round, a harder search put some charge over 0.1 eV lower in r²SCAN in 18 of 70 random defects, by 0.55 eV on average (19% of those formation energies) and up to 1.3. After two, a third round did so in 8 of 50 others, by 0.47 eV on average (23% of those formation energies) and up to 1.0. A state with fewer than two unpaired electrons had our DFT code's light search for lower electronic states, and its standard one lowered none of 180 such states. In 139 defects, VASP's r²SCAN levels on the same structures differed by 0.02 eV on average (0.8% of the first layer's HSE06 gap). In 73 cases drawn at random, a wider search from another seed found a passivated form over 0.1 eV lower in r²SCAN for 21, by up to 3.44 eV (74% of its binding energy). In 69 cases, VASP's r²SCAN binding energy on the same structures differed by 0.03 eV on average (0.5%).", "notes": ["The stack was built round an H atom at this site, so a larger passivant may have less room than one that was there as the insulator grew.", "In each charge the search preferred forms in which the passivant stays as a cap on that atom. One with other bonds can be lower.", "With the passivant: No other charge was run, as no form had an orbital at the defect that could take one in that range. This cell can't show a shallow level.", "With the passivant: The defect may have further levels in its own layer's wider gap, since a charge whose orbital lies in the bands of 4H-SiC can't be kept on it here.", "With the passivant: In charge 0 it lies 0.4 Å into the amorphous SiO₂ from interface 1, the Si face, (0001), of 4H-SiC under SiO₂."], "conventions": "Edges, levels and orbitals count from each functional's own valence edge of 4H-SiC, where that layer comes nearest to the bare defect. A built-in field makes that edge vary with depth, which moves any energy that changes the charge. A binding energy is what it takes to remove the passivant, and a reaction energy is negative where passivation gives energy off. An energy at an edge or at mid-gap has the Fermi level there in 4H-SiC, and each defect in its lowest held charge. Atoms keep their numbers in the clean stack, added ones follow those, and z runs across the layers. Each near atom is at its periodic image nearest the defect, so a bond may cross the cell's edge. An IAO charge is an atom's charge in our DFT code's intrinsic atomic orbitals.", "band_edges_eV": {"HSE06": {"4H-SiC": {"valence": 0.0, "conduction": 3.13}, "amorphous SiO₂": {"valence": -2.17, "conduction": 5.3}}, "HISS": {"4H-SiC": {"valence": 0.0, "conduction": 3.67}, "amorphous SiO₂": {"valence": -2.55, "conduction": 5.99}}, "TASK": {"4H-SiC": {"valence": 0.0, "conduction": 2.96}, "amorphous SiO₂": {"valence": -2.02, "conduction": 6.48}}, "r²SCAN": {"4H-SiC": {"valence": 0.0, "conduction": 2.6}, "amorphous SiO₂": {"valence": -1.76, "conduction": 4.6}}, "G₀W₀ from HSE06, in the bulk crystal, on HSE06's scale, with no like correction to the defect's levels": {"known_error": "G₀W₀'s edges aren't shown to be better than the hybrids'. It has no vertex terms or vibrations, its gap of Si is 1.41 eV, or 26% over the 1.12 measured at room temperature, and a start from r²SCAN made seven crystals' gaps 6 to 15% narrower.", "4H-SiC": {"valence": -0.68, "conduction": 3.01}}}, "binding_energy_eV": {"against a free OH radical": {"with both in charge 0": {"HSE06": 4.68, "HISS": 4.83, "r²SCAN": 4.81}, "at the valence edge": {"HSE06": 2.96, "HISS": 2.83, "r²SCAN": 3.55}, "at mid-gap": {"HSE06": 4.53, "HISS": 4.67, "r²SCAN": 4.81}, "at the conduction edge": {"HSE06": 4.6, "HISS": 4.69, "r²SCAN": 4.81}}}, "reaction_energy_at_mid-gap_eV": {"exchanging atoms with O₂ molecules and H₂ molecules": {"HSE06": -4.14, "HISS": -4.44, "r²SCAN": -4.36}, "from H₂O, giving off 1/2 H₂": {"HSE06": -1.52, "HISS": -1.68, "r²SCAN": -1.87}}, "effect on the gap of 4H-SiC": {"bare, it has a deep level in the gap; with the passivant, it is neutral across the gap": ["HSE06", "HISS", "r²SCAN"]}, "lowest_held_charges_as_the_Fermi_level_rises_through_that_gap": {"bare": {"HSE06": ["+1", "0", "−1"], "HISS": ["+1", "0", "−1"], "TASK": ["+1", "0"], "r²SCAN": ["+1", "0"]}, "passivated": {"HSE06": ["0"], "HISS": ["0"], "r²SCAN": ["0"]}}, "charge_transition_levels_eV": {"bare": {"+1/0": {"HSE06": 1.72, "HISS": 1.99, "TASK": 1.47, "r²SCAN": 1.26}, "0/−1": {"HSE06": 3.05, "HISS": 3.54, "TASK": 2.97, "r²SCAN": 2.67}}, "passivated": "No deep level was found."}, "agreement_of_the_functionals": {"spread_of_the_binding_energy_at_mid-gap": "0.28 eV, or 6% of HSE06's binding energy", "all_give_the_reaction_with_the_elements_one_sign": true, "all_give_one_effect_on_the_gap": true}, "bare_at_mid-gap_in_HSE06": [{"charge": "+1", "net_spin_moment_mu_B": 0, "atoms": [{"atom": "Si171", "bonds_angstrom": {"C156": 1.813, "C155": 1.817, "C153": 1.822}, "bond_angles_degrees": [116.4, 117.7, 119.1], "iao_charge": 1.18, "iao_charge_in_the_clean_stack": 0.9}], "largest_move_of_a_host_atom_angstrom": {"within 5 Å": 0.38, "beyond": 0.14}, "localised_orbitals": [{"eV": 2.19, "spin": "both", "filling": 0.0, "share_on_the_near_atoms": 0.81, "largest_shares": {"Si171": 0.39}}], "included_correction_for_periodic_images_eV": 0.1}], "passivated_in_HSE06": [{"charge": "0", "net_spin_moment_mu_B": 0, "atoms": [{"atom": "O283", "bonds_angstrom": {"H284": 0.968, "Si171": 1.631}, "bond_angles_degrees": [116.9], "iao_charge": -0.84}, {"atom": "H284", "bonds_angstrom": {"O283": 0.968}, "iao_charge": 0.4}, {"atom": "Si171", "bonds_angstrom": {"O283": 1.631, "C153": 1.877, "C156": 1.878, "C155": 1.904}, "bond_angles_degrees": [100.9, 107.3, 107.8, 111.9, 113.2, 115.7], "iao_charge": 1.27, "iao_charge_in_the_clean_stack": 0.9}], "new_bonds_angstrom": {"Si171–O283": 1.63, "O283–H284": 0.97}, "largest_move_of_a_host_atom_angstrom": {"within 5 Å": 0.31, "beyond": 0.1}, "included_correction_for_periodic_images_eV": 0.0, "near_atoms_angstrom": {"O283": [0.2, -0.05, 0.45], "H284": [-0.69, 0.22, 0.71], "Si171": [0.49, -0.16, -1.15], "C153": [-1.18, -0.71, -1.79], "C156": [0.99, 1.54, -1.76], "O277": [-2.44, 0.69, 0.39], "Si179": [-2.4, 0.57, -1.25], "C155": [1.88, -1.37, -1.66], "O264": [1.79, -0.58, 2.22], "O225": [-0.22, 2.97, 0.46], "O241": [2.46, 1.65, 0.59], "Si172": [-0.27, 2.8, -1.18], "O226": [1.15, -2.78, 0.62], "Si220": [2.22, 0.97, 2.07], "Si211": [1.58, -2.17, 2.07], "Si174": [2.67, 1.96, -1.01], "Si168": [1.36, -3.05, -0.99], "Si138": [-1.15, -0.68, -3.68], "Si194": [-3.49, 1.76, 1.06], "Si141": [1.01, 1.55, -3.64], "Si140": [1.87, -1.4, -3.59]}}], "hydrogen's_vibrations_in_r²SCAN": {"charge": "0", "stretches_with_only_that_bond's_atoms_moving_per_cm": [{"bond": "O283–H284", "length_angstrom": 0.97, "with_H": {"harmonic": 3605, "anharmonic_fundamental": 3367}, "with_D": {"harmonic": 2624, "anharmonic_fundamental": 2499}}]}, "higher_forms_with_the_passivant": {"charge 0": {"r²SCAN": [{"eV_higher": 0.26, "net_spin_moment_mu_B": 0, "new_bonds_angstrom": {"Si171–O283": 1.62, "O283–H284": 0.96}}]}}, "run_times": ["r²SCAN relaxation in our DFT code, 9 runs (281 to 283 atoms): 48 to 212 s each on 16 vCPUs (AMD EPYC, AMD EPYC 9755, Intel Xeon).", "search of the defect's forms with the learned potential PET-MAD, 3 runs (281 to 283 atoms): 452 to 695 s each on 16 vCPUs (AMD EPYC, Intel Xeon).", "r²SCAN single point with a search for lower states in our DFT code, 4 runs (281 to 283 atoms): 100 to 194 s each on 16 vCPUs (AMD EPYC, Intel Xeon 6975P-C).", "r²SCAN rough single points on the proposed forms in our DFT code, 5 runs (281 to 283 atoms): 42 to 140 s each on 16 vCPUs (AMD EPYC, Intel Xeon, Intel Xeon 6975P-C, Intel Xeon Platinum 8488C).", "r²SCAN single point with a search for lower states in our DFT code (281 atoms): 14 s on one H200.", "HSE06 relaxation in our DFT code, 4 runs (281 to 283 atoms): 184 to 522 s each on 16 vCPUs (AMD EPYC, AMD EPYC 9755).", "HSE06 single point with a search for lower states in our DFT code, 4 runs (281 to 282 atoms): 29 to 42 s each on one H200.", "HSE06 relaxation in our DFT code (281 atoms): 15 s on one H100.", "HISS single point with a search for lower states in our DFT code, 2 runs (281 atoms): 53 to 61 s each on one H100.", "HISS single point with a search for lower states in our DFT code, 2 runs (281 to 282 atoms): 53 to 57 s each on one H200.", "TASK single point with a search for lower states in our DFT code, 3 runs (281 to 282 atoms): 84 to 191 s each on 16 vCPUs (AMD EPYC).", "TASK single point with a search for lower states in our DFT code (281 atoms): 15 s on one H200.", "relaxations with a learned potential, and not DFT, 2 runs (283 atoms): 10 to 14 s each on one shared H100.", "HSE06 single point with a search for lower states in our DFT code (283 atoms): 821 s on 32 vCPUs (Intel Xeon).", "HISS single point with a search for lower states in our DFT code (283 atoms): 894 s on 32 vCPUs (Intel Xeon).", "r²SCAN displacements of hydrogen in our DFT code (283 atoms): 538 s on 16 vCPUs (Intel Xeon)."]}